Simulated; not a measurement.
{"formula": "BaIn2O4", "space_group": "P2_1/c", "property": "the gap and the moments in a hybrid functional", "method": {"name": "a hybrid functional, starting from the crystal as relaxed in r²SCAN", "program": "dft", "settings": {"hybrid": "r2SCANh"}, "run_in": "r²SCANh", "as_run": ["The DFT code calculated the crystal as relaxed in r²SCAN, with no atom moved, in r²SCANh, which has 10% exact exchange at every range, with the rest of exchange and correlation from r²SCAN."], "in_general": "Bands and any moments are made self-consistent in the hybrid from the ground state's magnetic order, with atoms held and without spin–orbit coupling. The less a crystal screens, the more exact exchange it needs. In our tests against 125 nonmagnetic solids' measured gaps, HSE06 was mostly nearer where PBE0 gave under 5 eV, which averaged 0.5 too wide. PBE0 was nearer above. Beyond 6.5 eV both fell short. The DFT code gives the levels and the moments, and our own scripts find the band edges among them."}, "notes": ["The DFT code calculated the crystal as relaxed in r²SCAN, with no atom moved, in r²SCANh, which has 10% exact exchange at every range, with the rest of exchange and correlation from r²SCAN."], "structure": {"cell": {"a": 10.424, "b": 5.847, "c": 14.478, "beta": 110.06}, "sites": [["Ba", "4e", 0.0799, 0.2438, 0.4384], ["Ba", "4e", 0.2461, 0.7436, 0.3092], ["In", "4e", 0.0821, 0.2433, 0.1864], ["In", "4e", 0.2729, 0.7496, 0.5701], ["In", "4e", 0.3784, 0.2457, 0.6929], ["In", "4e", 0.4445, 0.2462, 0.4462], ["O", "4e", 0.0089, 0.0175, 0.2677], ["O", "4e", 0.0914, 0.6948, 0.4463], ["O", "4e", 0.1881, 0.0419, 0.6149], ["O", "4e", 0.2155, 0.5069, 0.6543], ["O", "4e", 0.2833, 0.2025, 0.8168], ["O", "4e", 0.367, 0.5755, 0.9803], ["O", "4e", 0.419, 0.0523, 0.065], ["O", "4e", 0.4614, 0.5958, 0.1917]], "relaxed_in": "r²SCAN", "starting_structure": "a calculated one from the Materials Project"}, "values": {"band_gap_by_r²SCANh_in_eV": 2.6}, "notes_on_the_results": {"notes": ["Band gap (r²SCANh): 2.60 eV, direct, at Γ. r²SCAN's own gap is 1.86 eV, and direct."]}, "run_times": {"this_calculation": ["r²SCANh single point with band energies (56 atoms, 12 k-points, bands at 7 k-points): 84 s on 32 vCPUs (AMD EPYC)."]}}